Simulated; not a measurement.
{"formula": "La2RuAg", "space_group": "Amm2", "property": "plasma frequency and Fermi velocity", "method": {"name": "r²SCAN", "program": "The DFT code and BoltzTraP2 26.3.1", "known_error": "In our tests on 28 metals, its plasma frequencies missed the measured ones by 13% in the median and were mostly too high, most of all in the magnets Fe and FeSn, at 1.7 and 2.6 times the measured."}, "notes": ["BoltzTraP2 interpolated the bands from 335 irreducible k-points. The sums over the Fermi surface are at 300 K, without spin–orbit coupling. The plasma frequency is Drude's, unscreened. All electrons are taken to have one mean free path λ, which isn't calculated. Correlations that make electrons heavier are left out."], "structure": {"cell": {"a": 4.329, "b": 4.284, "c": 11.346}, "sites": [["La", "2a", 0, 0, 0], ["La", "2b", 0.5, 0, 0.2982], ["Ru", "2a", 0, 0, 0.7938], ["Ag", "2b", 0.5, 0, 0.5969]], "relaxed_in": "r²SCAN", "starting_structure": "a calculated one from the Alexandria database"}, "values": {"plasma_frequency_eV": 3.52, "rms_fermi_velocity_1e5_m_per_s": 5.06, "resistivity_times_mean_free_path_1e-16_ohm_m2": 20.8, "lowest_plasma_frequency_eV": 3.38, "highest_plasma_frequency_eV": 3.61, "resistivity_times_mean_free_path_along_best_axis_1e-16_ohm_m2": 20.5, "resistivity_times_mean_free_path_along_worst_axis_1e-16_ohm_m2": 21.2}, "ground_state": {"method": "r²SCAN", "program": "dft", "energy_above_hull_meV_per_atom": 31, "magnetic_order": "none"}, "notes_on_the_results": {"notes": ["The plasma frequency is 3.61 eV along c, 3.57 along a and 3.38 along b, with a root mean square of 3.52. On their own k-mesh, these sums have 0.49 states per eV and atom at the Fermi level.", "The resistivity times λ is 20.5 × 10⁻¹⁶ Ω m² along b, 20.8 along a and 21.2 along c, with a harmonic mean of 20.8."]}, "run_times": {"this_property": ["r²SCAN single point with band energies, 3 runs (4 atoms, 480 k-points): from 23 s (bands at 132 k-points) to 40 s (bands at 320 k-points) on 4 vCPUs (AMD EPYC), summing to 90 s.", "BoltzTraP2, band interpolation and Boltzmann transport, 2 runs (4 atoms, 4 bands): 3 s (132 irreducible k-points) and 4 s (335 irreducible k-points) on 4 vCPUs (AMD EPYC).", "Together these used 6.5 vCPU-minutes."]}}